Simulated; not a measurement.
{"formula": "CsHg", "space_group": "P-1", "property": "orbital make-up of the electronic states", "method": {"name": "r²SCAN, with Löwdin's projections of the states", "program": "our DFT code", "known_error": "In our tests on 61 crystals, our DFT code and VASP agreed within 0.05 eV on a centre and 1 point on a share nine times in ten, but another choice of orbitals often changes a share by 10 to 60% of itself, and typically moves a centre by 0.1 eV, or by 0.3 for an early metal's d and 0.7 for a metal's p."}, "notes": ["Our DFT code projects the states on free atoms' orbitals, made orthogonal by Löwdin's method, and our own script averages over energy, so counts and shares are approximate.", "A shell's centre is the mean energy of the middle 80% of its filled states, over all its element's atoms, and its marks are the means around their 10% and 90% points. Its count includes its share of the bonds, so a formally empty shell has one too.", "Energies are from the Fermi level, and states are counted down to −17 eV. A shell may have gaps between its marks, so its centre is a mean and needn't be a level. Weight in a distant band can pull a mark far out, and the centre too.", "Densities of states are of both spins, and are converged to about 5%, except beside narrow peaks and in dips. Those at the Fermi level are averaged over about 0.1 eV, so beside a steep edge they take in its tail.", "The empty d shell of Cs isn't projected on, though those of Ca, Sr and Ba are. So the other atoms' figures take in part of that weight, and can read up to about a fifth higher than they would beside one of those three.", "These states are calculated without spin–orbit coupling, which would split Cs 5p and Hg 5d."], "caution": "Some of these results are doubtful; see the notes after them.", "values": {"filled_shells": {"Cs 5p": {"electrons_per_atom": 6.0, "centre_eV": -10.79, "lower_mark_eV": -11.0, "upper_mark_eV": -10.6}, "Hg 5d": {"electrons_per_atom": 10.0, "centre_eV": -7.63, "lower_mark_eV": -8.1, "upper_mark_eV": -7.2}}, "states_at_the_fermi_level_per_eV_per_atom": 0.73, "mean_states_per_eV_per_atom_in_ranges_from_the_fermi_level": {"−1.5 to 0 eV": 0.33, "−0.3 to 0 eV": 0.64, "0 to 0.3 eV": 0.77, "0 to 1.5 eV": 0.88}, "shares_at_the_fermi_level_percent": {"the rest": 100}, "states_at_the_fermi_level_per_eV_per_atom_of_its_element": {"Hg 5d": 0.003}}, "structure": {"cell": {"a": 7.294, "b": 7.6, "c": 7.683, "alpha": 107.99, "beta": 103.9, "gamma": 91.89}, "sites": [["Cs", "2i", 0.1894, 0.2862, 0.1375], ["Cs", "2i", 0.2573, 0.8401, 0.5538], ["Hg", "2i", 0.3128, 0.3953, 0.7139], ["Hg", "2i", 0.3632, 0.743, 0.0545]], "relaxed_in": "r²SCAN", "starting_structure": "a calculated one from the Materials Project"}, "ground_state": {"method": "r²SCAN", "program": "our DFT code", "energy_above_hull_meV_per_atom": 0, "magnetic_order": "none"}, "notes_on_the_results": {"notes": ["Within 1.5 eV of the Fermi level the density of states, per eV and atom and averaged over about 0.1 eV, is highest (1.25) at +0.80 eV. It stays above half of that from −0.18 to +1.38 eV. Unaveraged, it is under 0.002, as in a gap or a very light band, from about −2.62 to −1.22 eV.", "The rest of the states lies in shells that aren't named, such as most elements' outer s, or in no orbital, as between the atoms. At the Fermi level it is so large that the named shells are a poor description. Most metals' empty p shells aren't projected on, so their neighbours' counts and shares take in part of that weight."]}, "run_times": {"this_property": ["Our DFT code, r²SCAN single point with density of states (8 atoms, 5×5×5 k-mesh, 900-point k-mesh for the density of states): 73 s on 16 vCPUs (AMD EPYC)."]}}